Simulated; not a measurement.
{"formula": "Ba2SrAg", "space_group": "P4mm", "property": "relaxed structure and formation energy", "method": {"name": "r²SCAN", "program": "dft", "known_error": "On alloys and other crystals with few anions or none in our tests, it missed measured formation enthalpies by 0.05 eV per atom and volumes by 1.5% on average. Its competing phases and elements may have used any of our builds. Put on one zero, their energies agreed within 0.13 meV per atom in nine of ten, but about one magnetic run in fifty ended in another state."}, "notes": ["A learned potential took the relaxation's first steps, and DFT finished it. No distortion of lower symmetry was looked for, except any that an order of spins or orbitals brings, so the crystal may be unstable against one.", "In our tests the cohesive energies of 22 transition metals missed by 0.4 eV per atom on average, and a compound carries its elements' errors in proportion.", "The states at the Fermi level are averaged over about 0.1 eV.", "A label such as Ba1 counts that element's sites, in the structure's order."], "values": {"formation_energy_eV_per_atom": null, "cohesive_energy_eV_per_atom": 2.31, "band_gap_eV": 0.0, "states_at_fermi_level_per_eV_per_atom": 0.56, "unenhanced_sommerfeld_coefficient_mJ_per_K2_per_mol_of_atoms": 1.32, "density_g_per_cm3": 4.2, "volume_Å3_per_atom": 46.52, "magnetic_order": "ferrimagnetic", "kind_of_order_is_decided_in_this_method": true, "net_moment_μB_per_formula_unit": 0.09, "dimensions_of_bonding": 3, "is_polar": true, "nearest_neighbours_Å": {"Sr–Ag": 3.4, "Ba–Ag": 3.54, "Ba–Ba": 4.11}, "neighbours": {"Ba1": "4 Ag at 3.54 Å, 1 Sr at 3.80 Å and 8 Ba (4 at 4.11 and 4 at 4.73 Å)", "Ba2": "8 Ba (4 at 4.11 and 4 at 4.73 Å) and 4 Sr at 4.56 Å", "Sr": "4 Ag at 3.40 Å, 5 Ba (1 at 3.80 and 4 at 4.56 Å) and 4 Sr at 4.11 Å", "Ag": "4 Sr at 3.40 Å and 4 Ba at 3.54 Å"}, "energy_above_hull_meV_per_atom": null}, "structure": {"cell": {"a": 4.106, "c": 11.037}, "sites": [["Ba", "1a", 0, 0, 0], ["Ba", "1b", 0.5, 0.5, 0.3379], ["Sr", "1a", 0, 0, 0.656], ["Ag", "1b", 0.5, 0.5, 0.8158]], "relaxed_in": "r²SCAN", "before_relaxation": {"source": "a calculated one from the Alexandria database", "space_group": "P4mm", "cell": {"a": 4.152, "c": 10.688}, "sites": [["Ba", "1a", 0, 0, 0], ["Ba", "1b", 0.5, 0.5, 0.3308], ["Sr", "1a", 0, 0, 0.6429], ["Ag", "1b", 0.5, 0.5, 0.8092]]}}, "notes_on_the_results": {"notes": ["The energy above the hull has no value, since the competing phases weren't searched for spins that no one atom holds, which could lower them too. Nor were the elements, so the formation energy, which such spins could change by much of its size, has no value either. Another structure of this formula, one from Alexandria in space group Pnma, lies 33 meV per atom below the crystal's state without spin.", "The spin density's absolute value adds up to 1.38 μB per formula unit, and the moments within atomic spheres, without their signs, to 0.09. Before it's relaxed, this state lies 20 meV per atom below the one without spin. DFT often gives a metal weak moments that the real one lacks, so this one's may not be real."]}, "run_times": {"relaxation_and_ground_state": ["The learned potential PET-MAD, first guess at the structure, which DFT may not use (4 atoms): 9 s on 4 vCPUs (Intel Xeon).", "r²SCAN single point, 3 runs (4 atoms): from 9 s (196 k-points, light settings) to 30 s (196 k-points, spin-polarised, light settings) on 4 vCPUs (Intel Xeon), summing to 68 s.", "r²SCAN relaxation (4 atoms, 200 k-points, spin-polarised, 6 steps): 81 s on 4 vCPUs (Intel Xeon).", "r²SCAN relaxation (4 atoms, 1,152 k-points, 5 steps): 25 s on 16 vCPUs (Intel Xeon).", "r²SCAN single point, 23 runs: from 11 s (4 atoms, 128 k-points, light settings) to 2.7 min (8 atoms, 64 k-points, spin-polarised, light settings) on 4 vCPUs (Intel Xeon), summing to 18 min.", "r²SCAN relaxation (4 atoms, 1,152 k-points, spin-polarised, 4 steps): 3.4 min on 4 vCPUs (Intel Xeon).", "r²SCAN single point with band energies (4 atoms, 1,152 k-points, bands at 115 k-points, spin-polarised): 4.1 min on 4 vCPUs (Intel Xeon).", "Together these used 2.0 vCPU-hours."]}}